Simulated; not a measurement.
{"formula": "BaRh2Si2", "space_group": "I4/mmm", "property": "band gap", "method": {"name": "HSE06, without phonons or spin–orbit coupling", "program": "dft", "known_error": "In our tests HSE06 closed several narrow gaps, of up to 0.3 eV, and an optical one of 0.75 eV. A zero can also be false where the real crystal has a lower symmetry."}, "caution": "The crystal's structure or ground state is in some doubt; see the notes after the results.", "structure": {"cell": {"a": 4.105, "c": 12.236}, "sites": [["Ba", "2a", 0, 0, 0], ["Rh", "4d", 0, 0.5, 0.25], ["Si", "4e", 0, 0, 0.3443]], "relaxed_in": "r²SCAN", "starting_structure": "a calculated one from the Open Quantum Materials Database"}, "values": {"band_gap_eV": 0.0}, "ground_state": {"method": "r²SCAN", "program": "dft", "energy_above_hull_meV_per_atom": 20, "band_gap_eV": 0.0, "magnetic_order": "none"}, "notes_on_the_results": {"notes": ["The remaining notes are on the crystal's structure and ground state.", "The crystal lies 20 meV per atom above another structure of this formula, one from the Materials Project in space group P2_1/c."]}, "run_times": {"this_property": ["HSE06 single point with band energies (5 atoms, 147 k-points, bands at 8 k-points): 12 s on 16 vCPUs (AMD EPYC)."]}}